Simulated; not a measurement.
{"formula": "SrSe", "space_group": "Fm-3m", "property": "the elastic constants, and the bulk, shear and Young's moduli", "method": {"name": "small strains, starting from the crystal as relaxed in PBE", "program": "our DFT code", "run_in": "PBE", "as_run": ["Our DFT code strained the relaxed crystal, in PBE."], "in_general": "The cell is strained slightly along each independent direction, its atoms are relaxed, and the elastic constants are read from the stresses, in the ground state's own method and magnetic order. The moduli are Hill's means for a dense polycrystal at 0 K. They say how a perfect crystal gives at first, and nothing of when it yields or breaks. Our DFT code, VASP or ABINIT gives the forces and stresses, and our own scripts fit the constants to them. Outside our DFT code they also relax the atoms, and they correct VASP's stress for its cutoff."}, "notes": ["Our DFT code strained the relaxed crystal, in PBE."], "structure": {"cell": {"a": 6.296}, "sites": [["Sr", "4a", 0, 0, 0], ["Se", "4b", 0.5, 0.5, 0.5]], "relaxed_in": "PBE", "starting_structure": "a measured one from the Crystallography Open Database"}, "values": {"bulk_modulus_in_GPa": 41, "shear_modulus_in_GPa": 27, "Young's_modulus_in_GPa": 67}, "notes_on_the_results": {"notes": ["Elastic constants in GPa (atoms relaxed under strains of about 1%): C₁₁ = 93.1, C₁₂ = 15.3, C₄₄ = 21.3.", "A polycrystal, by Hill's mean: bulk modulus 41.2 GPa, shear modulus 27.2 GPa, Young's modulus 66.8 GPa, Poisson's ratio 0.23."]}, "run_times": {"this_calculation": ["Our DFT code, PBE relaxation in a fixed cell for the elastic constants, 2 runs (2 atoms, 7×7×7 k-mesh, 1 step): 2 s each on 4 vCPUs (Intel Xeon)."]}}